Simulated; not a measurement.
{"formula": "Cs2NbF6", "space_group": "C2/m", "property": "refractive index and optical absorption", "method": {"name": "r²SCAN by independent particles, moved to HSE06's gap, without excitons, local fields, phonons or spin–orbit coupling", "program": "dft", "known_error": "We have no test on magnets, and in our tests on 54 other crystals with direct gaps over 1.2 eV, it missed the refractive index measured below the gap by 3% on average."}, "notes": ["The onsets share the error of HSE06's gap. In our one test on a magnet of a 4d or 5d metal HSE06's gap was about 2 eV wider than the measured one, and in 44 magnetic insulators of 3d metals it missed by 0.7 eV on average.", "Coordinates of k are in the reciprocal axes of the conventional cell.", "The remaining notes are on the crystal's structure and ground state.", "r²SCAN can choose the wrong magnetic order, or give one to a crystal that really has none."], "caution": "Some of these results are doubtful; see the notes after them.", "structure": {"cell": {"a": 10.759, "b": 6.441, "c": 4.997, "beta": 90.63}, "sites": [["Cs", "4i", 0.3353, 0, 0.2988], ["Nb", "2a", 0, 0, 0], ["F", "4i", 0.1422, 0, 0.7625], ["F", "8j", 0.0778, 0.2312, 0.214]], "relaxed_in": "r²SCAN", "starting_structure": "a calculated one from the Materials Project"}, "values": {"refractive_index_at_long_wavelengths": 1.54, "electronic_permittivity": 2.38, "refractive_index_at_589_nm": 1.56, "refractive_index_at_589_nm_by_polarisation": {"nearly perpendicular to the ab plane": 1.54, "along b": 1.56, "at 10° from a": 1.57}, "birefringence_at_long_wavelengths": 0.024, "birefringence_at_589_nm": 0.029, "abbe_number": null, "onset_of_direct_absorption_at_1_per_μm_eV": 2.38, "onset_above_band_gap_eV": 0.06, "onset_of_direct_absorption_at_10_per_μm_eV": 8.07, "direct_absorption_at_589_nm_per_μm": 0, "efficiency_of_an_ideal_solar_cell_0.5_μm_thick_by_direct_absorption_percent": 2.2}, "ground_state": {"method": "r²SCAN", "program": "dft", "energy_above_hull_meV_per_atom": 0, "magnetic_order": "ferromagnetic", "kind_of_order_is_decided_in_this_method": false}, "notes_on_the_results": {"notes": ["Every transition is moved up by 1.53 eV, which makes the least direct gap 2.33 eV, as in HSE06. That is also its band gap, to within 0.02 eV.", "The transition across r²SCAN's least direct gap, at the zone-boundary point k = (0.5, 0.5, 0), is forbidden or nearly so: its Kane energy 2|p|²/m is under 0.01 eV. No transition at that point up to 3.0 eV higher has a mean Kane energy of 1 eV.", "Some polarisation reaches 1 per μm at 2.36 eV, but from 2.46 to 5.87 eV none does, and only at 7.77 eV do they all.", "Up to 9 eV, the mean ε₂, smoothed, has peaks of 1.6 at 8.3 eV and 1.8 at 8.9 eV.", "The mean index doesn't rise from 656 nm to 486, where it is 1.55 and 1.54, so it has no Abbe number.", "Sunlight (AM1.5G) offers 8.8 mA/cm² above the band gap of 2.31 eV, of which a film 500 nm thick on a mirror, with no reflection at its front, absorbs 1.2. With only the radiative loss of a perfect absorber with that gap, a film's efficiency would be 2.2%. That is as uncertain as the absorption near the edge.", "The shift exceeds the gap that it corrects, so the strength of the absorption near the edge is uncertain. Where that absorption is strong, the index is uncertain too, even at long wavelengths. In a magnet one shift for all transitions is crude, and those within an ion's own shell, which colour many such crystals, are missing.", "A weaker band lies below the main absorption, and the onset at 1 per μm may be either's.", "The remaining notes are on the crystal's structure and ground state.", "The crystal's relaxation began in space group P-3m1 with 9 atoms in the primitive cell, and didn't keep that symmetry.", "The magnetic order is undecided, since the lowest states are too close to rank with confidence.", "Without a U, the gap in r²SCAN of a compound with moments on an open d shell can be several times too narrow."]}, "run_times": {"this_property": ["HSE06 single point with band energies (9 atoms, 50 k-points, bands at 4 k-points, spin-polarised): 85 s on 16 vCPUs (AMD EPYC).", "r²SCAN single point with independent-particle optics, 2 runs (9 atoms, 240 k-points, spin-polarised): 16 s (1 k-point for the optics, 19 empty bands) and 2.2 min (40 empty bands) on 16 vCPUs (AMD EPYC).", "Together these used 62 vCPU-minutes."]}}